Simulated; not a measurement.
{"material": "amorphous B₂O₃ on monolayer MoTe₂", "family": "amorphous insulators on monolayer channels", "design": {"channel": "MoTe2", "host": "B", "guest": null, "share": 0.3, "nitrogen": 0}, "what": "one periodic stack of amorphous B₂O₃ and monolayer MoTe₂, with two interfaces", "formula": "Mo12B72H8O112Te24", "method": "A stack is periodic, with one perfect trigonal prismatic sheet of 12 formula units between the two faces of a film of the insulator. The film was melted and quenched alone by the learned potential PET-MAD, with every mass set to 25 u, and four hydrogens on each face, which extra anions balance (two H₂O in an oxide). Restraints kept it within 21 Å, the anions apart, and each hydrogen on an anion near its face. That potential, with D3's dispersion, laid the sheet on the film and set the stack's height. Then r²SCAN+rVV10 relaxed its atoms for up to about eight steps at Γ, and r²SCAN at one other k-point lined up the sheet and the film's middle by the potentials at their atoms. The insulator's edges are medians over 6 cells of the glass alone, which PET-MAD quenched and r²SCAN relaxed. They are from PBE0 with 1/ε∞ of exact exchange, in one snapshot of PET-MAD's zero-point and 300 K vibrations. The sheet is cut from the 2H crystal, as r²SCAN+rVV10 relaxes that. Its edges are the free sheet's in HSE06, each moved as spin–orbit coupling moves r²SCAN's. The code is our DFT code, but for the crystal, the spin–orbit shifts and the glass's ε∞, which are VASP's.", "check_against_measurements": {"summary": "This method failed its check, against 20 barriers for holes by photoemission on MoS₂ and WS₂ of one or more layers. A change of insulator was 1.31 eV off (root mean square), where 0.5 was allowed and predicting no change gives 1.28. The values were 1.0 eV off, and the worst, one each of TiO₂ and ZnO, 2.5 eV. Three changes of channel on silica were 0.95 eV off, against 0.57. Six conduction edges by internal photoemission were from 0.4 eV too low to 1.4 eV too high. These figures are from before hydrogen was tethered to the anions in the melt. The channel's gap, which the barrier for electrons subtracts, is unchecked, as are the density, the permittivity and the bonds.", "properties": {}}, "caveats": ["The barriers rest on the dipoles of the film's faces, which the potential and the assumed amount of hydrogen set, and the standard errors leave that out. The potential feels no long-range field, and nothing keeps a film unpolarised. So a stack's barriers are for the film's middle, between faces whose own can differ by 2 eV. An insulator that is grown on a sheet may meet it quite differently, and its screening of the sheet's gap isn't included.", "A stack has a gap if r²SCAN gives it over 0.3 eV at its one k-point. The others are averaged in, and the mean is unsound if they are the majority.", "By our own rule, a cell is partly crystallised if its cations' strongest Bragg peak is over half a perfect crystal's. Glassy ones have 0.15 to 0.4 of it, and some lie between.", "The hybrid's gaps of these glasses can miss those of real films by about 2 eV either way. Silica's is 9.9 eV against a measured 8.9 (Afanas'ev and Stesmans, 2000).", "The quick quench leaves defects in some films, such as molecules of water, or silicon with under four anions."], "this_stack": {"electron_barrier_ev": 2.893, "hole_barrier_ev": 6.117, "r2scan_gap_at_one_k_point_ev": 1.536}, "mean_of_all_stacks": {"electron_barrier_ev": 3.037, "hole_barrier_ev": 5.974, "percent_with_a_gap": 100.0}, "partly_crystallised": false, "strongest_bragg_peak_of_the_cations": 0.098, "closest_pair_across_without_hydrogen": {"atoms": "Te–O", "angstrom": 3.29}, "hydrogens_on_no_anion": 0, "quench_ps": 14.7, "structure_from_learned_potential": {"lattice_angstrom": [[12.271, 0.0, 0.0], [-6.135, 10.627, 0.0], [0.0, 0.0, 28.48]], "sites_fractional": [["Mo", 0.1653, 0.6591, 0.0609], ["Te", 0.8324, 0.3274, 0.9984], ["Te", 0.8327, 0.3263, 0.1243], ["Mo", 0.3317, 0.9927, 0.0605], ["Te", 0.9985, 0.6595, 0.9983], ["Te", 0.9999, 0.661, 0.1242], ["Mo", 0.1644, 0.1589, 0.0607], ["Te", 0.8314, 0.8256, 0.9974], ["Te", 0.8319, 0.8272, 0.1239], ["Mo", 0.3313, 0.4931, 0.0614], ["Te", 0.9982, 0.1602, 0.9976], ["Te", 0.9966, 0.1574, 0.1232], ["Mo", 0.4986, 0.8264, 0.0606], ["Te", 0.1654, 0.4919, 0.9978], ["Te", 0.1652, 0.4934, 0.1247], ["Mo", 0.499, 0.3262, 0.0618], ["Te", 0.1651, 0.9928, 0.9972], ["Te", 0.1653, 0.9931, 0.1237], ["Mo", 0.6652, 0.66, 0.061], ["Te", 0.3323, 0.3258, 0.9991], ["Te", 0.3306, 0.326, 0.1243], ["Mo", 0.8306, 0.9921, 0.0603], ["Te", 0.4974, 0.6584, 0.9976], ["Te", 0.4987, 0.6604, 0.1241], ["Mo", 0.6655, 0.1595, 0.0612], ["Te", 0.3314, 0.8252, 0.9974], ["Te", 0.3324, 0.8265, 0.1235], ["Mo", 0.8326, 0.4938, 0.0616], ["Te", 0.4992, 0.1603, 0.9979], ["Te", 0.4981, 0.1582, 0.1241], ["Mo", 0.9986, 0.8268, 0.0608], ["Te", 0.6649, 0.4922, 0.9984], ["Te", 0.6659, 0.4943, 0.1245], ["Mo", 0.9992, 0.3269, 0.0612], ["Te", 0.6645, 0.9933, 0.9973], ["Te", 0.6651, 0.9922, 0.1242], ["O", 0.1574, 0.7102, 0.5144], ["B", 0.5105, 0.0311, 0.8461], ["O", 0.2218, 0.0129, 0.4147], ["O", 0.4412, 0.333, 0.6483], ["O", 0.2699, 0.1267, 0.4906], ["B", 0.3553, 0.2522, 0.4786], ["B", 0.0829, 0.6172, 0.4841], ["O", 0.7276, 0.8747, 0.5386], ["O", 0.1979, 0.4432, 0.2674], ["B", 0.329, 0.297, 0.6259], ["O", 0.4624, 0.0305, 0.3878], ["B", 0.259, 0.8281, 0.5129], ["O", 0.8693, 0.0265, 0.7334], ["O", 0.5158, 0.7194, 0.54], ["O", 0.2803, 0.2904, 0.8218], ["O", 0.7775, 0.214, 0.814], ["B", 0.21, 0.6907, 0.3291], ["B", 0.0759, 0.8359, 0.8523], ["O", 0.0334, 0.4948, 0.497], ["B", 0.3303, 0.0106, 0.6611], ["B", 0.8109, 0.4484, 0.574], ["O", 0.6089, 0.7318, 0.825], ["O", 0.3473, 0.8688, 0.4779], ["O", 0.6134, 0.6263, 0.4953], ["O", 0.7637, 0.3156, 0.3018], ["O", 0.8285, 0.6008, 0.7402], ["O", 0.0634, 0.3946, 0.7499], ["O", 0.2254, 0.2446, 0.6545], ["B", 0.1112, 0.2334, 0.6479], ["B", 0.7188, 0.1959, 0.858], ["B", 0.7689, 0.0436, 0.7246], ["O", 0.7662, 0.1196, 0.6904], ["B", 0.8385, 0.1345, 0.4938], ["B", 0.8911, 0.3894, 0.2957], ["O", 0.8162, 0.8946, 0.8292], ["O", 0.0423, 0.0023, 0.7149], ["O", 0.1746, 0.5043, 0.8181], ["O", 0.2501, 0.6093, 0.8906], ["O", 0.281, 0.9133, 0.5474], ["O", 0.7613, 0.7324, 0.7724], ["O", 0.9294, 0.9572, 0.5703], ["O", 0.959, 0.1866, 0.832], ["B", 0.5961, 0.9766, 0.3078], ["B", 0.3653, 0.6771, 0.7392], ["B", 0.8468, 0.747, 0.423], ["O", 0.4642, 0.9551, 0.7421], ["O", 0.3058, 0.1766, 0.761], ["B", 0.0728, 0.359, 0.2606], ["O", 0.1192, 0.3513, 0.4418], ["O", 0.5238, 0.6699, 0.4292], ["B", 0.9903, 0.5986, 0.3391], ["B", 0.8382, 0.4941, 0.7353], ["O", 0.6983, 0.3968, 0.8672], ["O", 0.7399, 0.7509, 0.43], ["O", 0.0473, 0.2739, 0.2249], ["O", 0.9129, 0.9409, 0.3323], ["O", 0.5543, 0.1828, 0.3257], ["O", 0.8987, 0.0304, 0.2617], ["B", 0.3963, 0.6167, 0.4316], ["O", 0.8661, 0.6564, 0.4435], ["B", 0.4124, 0.7676, 0.2954], ["O", 0.9371, 0.4983, 0.5679], ["B", 0.3075, 0.0242, 0.8466], ["B", 0.8684, 0.2114, 0.8427], ["O", 0.9675, 0.3437, 0.2833], ["B", 0.2729, 0.5762, 0.8482], ["B", 0.1719, 0.756, 0.2277], ["O", 0.3338, 0.0764, 0.3407], ["B", 0.4514, 0.0974, 0.3513], ["O", 0.7542, 0.5926, 0.286], ["B", 0.3964, 0.8768, 0.7059], ["O", 0.0849, 0.849, 0.6811], ["O", 0.9446, 0.8318, 0.3952], ["B", 0.4901, 0.6881, 0.8096], ["O", 0.018, 0.04, 0.8598], ["O", 0.0913, 0.2944, 0.612], ["B", 0.842, 0.6797, 0.2604], ["B", 0.5253, 0.965, 0.3905], ["O", 0.3548, 0.7503, 0.706], ["O", 0.4716, 0.5177, 0.5592], ["O", 0.7242, 0.1159, 0.5071], ["O", 0.5952, 0.1403, 0.8692], ["O", 0.4073, 0.3607, 0.502], ["B", 0.0777, 0.2213, 0.3591], ["O", 0.9377, 0.6615, 0.6415], ["B", 0.9876, 0.4432, 0.5397], ["O", 0.9201, 0.3371, 0.6864], ["O", 0.961, 0.8279, 0.8472], ["O", 0.5658, 0.929, 0.5457], ["B", 0.054, 0.7674, 0.6433], ["B", 0.2536, 0.3148, 0.8663], ["O", 0.6043, 0.9708, 0.3555], ["B", 0.9888, 0.9131, 0.3585], ["O", 0.5694, 0.117, 0.5566], ["O", 0.3203, 0.3083, 0.5789], ["O", 0.5258, 0.8678, 0.2826], ["O", 0.8967, 0.0751, 0.5139], ["O", 0.0143, 0.1656, 0.6789], ["B", 0.851, 0.6413, 0.6075], ["O", 0.8438, 0.7393, 0.5874], ["O", 0.5312, 0.2702, 0.5883], ["B", 0.6206, 0.3147, 0.7123], ["B", 0.0035, 0.2476, 0.4331], ["O", 0.9916, 0.3393, 0.553], ["B", 0.232, 0.9058, 0.5904], ["B", 0.3148, 0.2062, 0.8071], ["O", 0.9008, 0.2192, 0.4593], ["B", 0.9836, 0.6086, 0.8662], ["O", 0.9376, 0.898, 0.6468], ["O", 0.6609, 0.0921, 0.286], ["O", 0.1088, 0.7047, 0.3378], ["O", 0.6188, 0.3121, 0.6643], ["O", 0.3278, 0.7913, 0.32], ["B", 0.6612, 0.1953, 0.3054], ["O", 0.7673, 0.5213, 0.5931], ["O", 0.3957, 0.6105, 0.8386], ["O", 0.3596, 0.9181, 0.6686], ["B", 0.7277, 0.786, 0.8076], ["B", 0.2842, 0.113, 0.4426], ["O", 0.8688, 0.2151, 0.6182], ["B", 0.5363, 0.6206, 0.5311], ["O", 0.557, 0.9768, 0.817], ["O", 0.3726, 0.2378, 0.4306], ["O", 0.1892, 0.331, 0.3659], ["O", 0.9982, 0.5269, 0.895], ["O", 0.9133, 0.5789, 0.3759], ["O", 0.3768, 0.6468, 0.2819], ["O", 0.3409, 0.407, 0.894], ["O", 0.0804, 0.731, 0.8661], ["B", 0.9776, 0.0665, 0.7089], ["O", 0.7337, 0.378, 0.7345], ["O", 0.9543, 0.505, 0.7362], ["O", 0.3571, 0.1511, 0.8394], ["B", 0.8582, 0.2208, 0.6661], ["O", 0.5166, 0.2538, 0.7402], ["O", 0.4698, 0.7281, 0.7673], ["O", 0.1893, 0.6659, 0.2267], ["B", 0.6257, 0.6804, 0.452], ["O", 0.92, 0.7629, 0.2348], ["O", 0.5053, 0.8862, 0.4269], ["O", 0.0535, 0.641, 0.4402], ["O", 0.9425, 0.5186, 0.3011], ["B", 0.982, 0.2835, 0.5953], ["O", 0.0539, 0.1617, 0.317], ["B", 0.022, 0.9146, 0.6817], ["B", 0.2114, 0.3954, 0.4079], ["B", 0.397, 0.8126, 0.4517], ["B", 0.6134, 0.2393, 0.5676], ["O", 0.1809, 0.9483, 0.8445], ["B", 0.9322, 0.9223, 0.8437], ["O", 0.8208, 0.2192, 0.8875], ["O", 0.157, 0.8536, 0.2282], ["O", 0.3413, 0.6835, 0.4482], ["B", 0.8493, 0.9695, 0.5406], ["O", 0.6901, 0.5301, 0.807], ["B", 0.2565, 0.5522, 0.2923], ["O", 0.1905, 0.5705, 0.3274], ["B", 0.7597, 0.6208, 0.7727], ["B", 0.3913, 0.1754, 0.7306], ["B", 0.5306, 0.3065, 0.6331], ["B", 0.6241, 0.0553, 0.5366], ["O", 0.2725, 0.5547, 0.7423], ["B", 0.1713, 0.4855, 0.7704], ["B", 0.0344, 0.1572, 0.8583], ["B", 0.9472, 0.6275, 0.4209], ["O", 0.1335, 0.2503, 0.883], ["O", 0.1314, 0.7941, 0.6058], ["O", 0.1121, 0.9643, 0.3433], ["O", 0.6664, 0.971, 0.7515], ["B", 0.903, 0.8623, 0.6013], ["B", 0.5614, 0.9656, 0.7691], ["B", 0.6047, 0.8438, 0.5408], ["B", 0.9771, 0.4089, 0.7244], ["B", 0.9552, 0.0447, 0.3038], ["O", 0.3252, 0.499, 0.414], ["O", 0.9879, 0.1751, 0.3938], ["O", 0.8825, 0.5716, 0.838], ["O", 0.2821, 0.0122, 0.6182], ["B", 0.2242, 0.0163, 0.3662], ["O", 0.3848, 0.9766, 0.8548], ["O", 0.7345, 0.3283, 0.5583], ["B", 0.7543, 0.4971, 0.8374], ["B", 0.4015, 0.3937, 0.5475], ["O", 0.3492, 0.0991, 0.6931], ["H", 0.7726, 0.5306, 0.2996], ["H", 0.0665, 0.8311, 0.2322], ["H", 0.9324, 0.1104, 0.2455], ["H", 0.1252, 0.2815, 0.2141], ["H", 0.4151, 0.4663, 0.8771], ["H", 0.6089, 0.3439, 0.8627], ["H", 0.9326, 0.44, 0.892], ["H", 0.1608, 0.5788, 0.8951]]}, "structure_after_r2scan": {"lattice_angstrom": [[12.271, 0.0, 0.0], [-6.135, 10.627, 0.0], [0.0, 0.0, 28.48]], "sites_fractional": [["Mo", 0.0739, 0.6019, 0.0557], ["Te", 0.7402, 0.2699, 0.9928], ["Te", 0.7398, 0.2678, 0.1191], ["Mo", 0.24, 0.936, 0.0551], ["Te", 0.9061, 0.6023, 0.9932], ["Te", 0.9074, 0.6029, 0.1188], ["Mo", 0.0735, 0.1023, 0.055], ["Te", 0.7399, 0.7677, 0.992], ["Te", 0.7406, 0.7699, 0.1189], ["Mo", 0.2415, 0.4358, 0.0561], ["Te", 0.9067, 0.1024, 0.9918], ["Te", 0.9052, 0.0999, 0.1179], ["Mo", 0.4071, 0.7688, 0.0552], ["Te", 0.0745, 0.4338, 0.9935], ["Te", 0.0734, 0.4352, 0.1191], ["Mo", 0.4071, 0.2686, 0.0558], ["Te", 0.0731, 0.9354, 0.9918], ["Te", 0.0742, 0.9373, 0.1183], ["Mo", 0.5743, 0.6022, 0.056], ["Te", 0.2414, 0.2696, 0.9925], ["Te", 0.2396, 0.268, 0.1188], ["Mo", 0.7394, 0.9345, 0.0547], ["Te", 0.4084, 0.6016, 0.9926], ["Te", 0.4077, 0.6033, 0.1191], ["Mo", 0.5735, 0.1019, 0.0553], ["Te", 0.2398, 0.7685, 0.9921], ["Te", 0.2412, 0.7703, 0.1181], ["Mo", 0.7396, 0.4352, 0.0562], ["Te", 0.4071, 0.1027, 0.9921], ["Te", 0.4068, 0.1013, 0.1186], ["Mo", 0.907, 0.77, 0.0557], ["Te", 0.5739, 0.4354, 0.9927], ["Te", 0.5732, 0.4353, 0.1193], ["Mo", 0.9063, 0.2681, 0.0557], ["Te", 0.5728, 0.9353, 0.9916], ["Te", 0.5737, 0.9351, 0.1183], ["O", 0.1855, 0.7482, 0.4965], ["B", 0.5239, 0.0207, 0.8461], ["O", 0.2548, 0.0464, 0.4297], ["O", 0.4882, 0.3987, 0.6576], ["O", 0.3156, 0.1718, 0.5037], ["B", 0.3373, 0.2904, 0.4893], ["B", 0.1111, 0.6266, 0.4833], ["O", 0.7573, 0.9185, 0.5489], ["O", 0.1737, 0.4245, 0.248], ["B", 0.3712, 0.3552, 0.6387], ["O", 0.4532, 0.9874, 0.381], ["B", 0.3054, 0.8424, 0.5039], ["O", 0.9122, 0.0378, 0.7376], ["O", 0.5412, 0.7732, 0.552], ["O", 0.3181, 0.2747, 0.805], ["O", 0.7866, 0.204, 0.8104], ["B", 0.2006, 0.667, 0.3189], ["B", 0.0854, 0.8326, 0.8607], ["O", 0.1034, 0.5291, 0.5092], ["B", 0.3972, 0.0473, 0.651], ["B", 0.8619, 0.4995, 0.5804], ["O", 0.6246, 0.7555, 0.8295], ["O", 0.4018, 0.8577, 0.4755], ["O", 0.6222, 0.6664, 0.507], ["O", 0.7518, 0.2985, 0.2968], ["O", 0.8604, 0.6374, 0.7448], ["O", 0.0795, 0.4183, 0.752], ["O", 0.2734, 0.3079, 0.6701], ["B", 0.1551, 0.2875, 0.6635], ["B", 0.731, 0.1978, 0.8544], ["B", 0.808, 0.0503, 0.7313], ["O", 0.8013, 0.1278, 0.6987], ["B", 0.8621, 0.1827, 0.4957], ["B", 0.8815, 0.3699, 0.2907], ["O", 0.8358, 0.9088, 0.8382], ["O", 0.0969, 0.0403, 0.7147], ["O", 0.1924, 0.5205, 0.82], ["O", 0.2512, 0.6037, 0.8962], ["O", 0.3363, 0.9334, 0.5372], ["O", 0.7796, 0.7574, 0.7776], ["O", 0.9715, 0.0111, 0.5657], ["O", 0.9746, 0.1929, 0.8316], ["B", 0.5762, 0.9553, 0.2904], ["B", 0.3868, 0.701, 0.7401], ["B", 0.8649, 0.7425, 0.4332], ["O", 0.5266, 0.9863, 0.7351], ["O", 0.3429, 0.1326, 0.7558], ["B", 0.0516, 0.3272, 0.2497], ["O", 0.1384, 0.3879, 0.4335], ["O", 0.5474, 0.6207, 0.4288], ["B", 0.9849, 0.5756, 0.3405], ["B", 0.8728, 0.5328, 0.74], ["O", 0.7015, 0.3886, 0.8575], ["O", 0.7634, 0.7535, 0.4433], ["O", 0.023, 0.2198, 0.2258], ["O", 0.9141, 0.93, 0.3492], ["O", 0.553, 0.1611, 0.3267], ["O", 0.8594, 0.991, 0.2787], ["B", 0.4248, 0.5924, 0.4289], ["O", 0.8721, 0.6396, 0.4479], ["B", 0.3889, 0.753, 0.2745], ["O", 0.9861, 0.5437, 0.5711], ["B", 0.3225, 0.0091, 0.8515], ["B", 0.8829, 0.2165, 0.8405], ["O", 0.9491, 0.3208, 0.2725], ["B", 0.2853, 0.5923, 0.8526], ["B", 0.101, 0.7177, 0.2261], ["O", 0.3453, 0.0859, 0.3527], ["B", 0.4518, 0.0777, 0.353], ["O", 0.6882, 0.4983, 0.2887], ["B", 0.4445, 0.9063, 0.7023], ["O", 0.1603, 0.9123, 0.6728], ["O", 0.9689, 0.8335, 0.41], ["B", 0.5069, 0.7133, 0.8128], ["O", 0.0493, 0.0555, 0.8566], ["O", 0.1304, 0.3484, 0.6287], ["B", 0.7815, 0.6082, 0.2778], ["B", 0.5141, 0.9205, 0.3754], ["O", 0.3841, 0.778, 0.7063], ["O", 0.4719, 0.5621, 0.5679], ["O", 0.7541, 0.174, 0.5126], ["O", 0.608, 0.134, 0.8665], ["O", 0.3825, 0.402, 0.5107], ["B", 0.0683, 0.2217, 0.3597], ["O", 0.0002, 0.7241, 0.6393], ["B", 0.037, 0.4793, 0.5489], ["O", 0.9256, 0.3507, 0.6922], ["O", 0.9753, 0.8352, 0.8551], ["O", 0.606, 0.9866, 0.5545], ["B", 0.1208, 0.8232, 0.6373], ["B", 0.2971, 0.3188, 0.847], ["O", 0.5846, 0.9325, 0.337], ["B", 0.0016, 0.918, 0.3742], ["O", 0.6077, 0.1722, 0.5675], ["O", 0.3487, 0.3509, 0.5917], ["O", 0.5005, 0.8567, 0.2617], ["O", 0.9113, 0.11, 0.5106], ["O", 0.0589, 0.2085, 0.6929], ["B", 0.9097, 0.7021, 0.607], ["O", 0.9013, 0.7989, 0.5865], ["O", 0.5775, 0.3329, 0.5977], ["B", 0.6625, 0.358, 0.72], ["B", 0.0187, 0.2864, 0.4319], ["O", 0.0224, 0.3689, 0.5654], ["B", 0.2952, 0.9381, 0.5808], ["B", 0.3441, 0.1802, 0.7997], ["O", 0.9287, 0.2728, 0.4632], ["B", 0.9875, 0.5997, 0.8671], ["O", 0.0184, 0.971, 0.6399], ["O", 0.6451, 0.0777, 0.2745], ["O", 0.1054, 0.6775, 0.3391], ["O", 0.6699, 0.3855, 0.6732], ["O", 0.3125, 0.7712, 0.3061], ["B", 0.6517, 0.1761, 0.2994], ["O", 0.8235, 0.5812, 0.5947], ["O", 0.4108, 0.6514, 0.8428], ["O", 0.4139, 0.9492, 0.6635], ["B", 0.7449, 0.8072, 0.8141], ["B", 0.2876, 0.1481, 0.4557], ["O", 0.9049, 0.2263, 0.627], ["B", 0.5449, 0.6664, 0.5412], ["O", 0.5663, 0.9659, 0.8153], ["O", 0.3057, 0.2664, 0.4415], ["O", 0.1857, 0.3262, 0.3602], ["O", 0.9992, 0.5136, 0.8934], ["O", 0.9104, 0.5626, 0.3779], ["O", 0.3488, 0.6355, 0.2562], ["O", 0.3903, 0.4129, 0.8722], ["O", 0.0822, 0.7223, 0.8708], ["B", 0.0244, 0.0969, 0.715], ["O", 0.7689, 0.4154, 0.7462], ["O", 0.9862, 0.541, 0.7328], ["O", 0.3738, 0.1331, 0.8381], ["B", 0.884, 0.2328, 0.6743], ["O", 0.5548, 0.2744, 0.7426], ["O", 0.4919, 0.7419, 0.7672], ["O", 0.1277, 0.6337, 0.2281], ["B", 0.6437, 0.6797, 0.46], ["O", 0.865, 0.7148, 0.2674], ["O", 0.503, 0.835, 0.4084], ["O", 0.0417, 0.5967, 0.443], ["O", 0.9349, 0.4939, 0.3037], ["B", 0.0172, 0.3152, 0.6076], ["O", 0.0326, 0.1436, 0.3226], ["B", 0.092, 0.972, 0.6766], ["B", 0.2238, 0.4048, 0.3985], ["B", 0.4278, 0.7852, 0.4472], ["B", 0.6562, 0.2952, 0.5787], ["O", 0.1962, 0.9413, 0.8556], ["B", 0.9541, 0.9343, 0.8492], ["O", 0.8381, 0.2383, 0.8833], ["O", 0.0754, 0.8083, 0.2255], ["O", 0.3864, 0.6611, 0.4563], ["B", 0.8771, 0.0134, 0.5414], ["O", 0.7072, 0.5516, 0.8077], ["B", 0.2345, 0.5362, 0.2712], ["O", 0.1838, 0.5489, 0.3127], ["B", 0.7823, 0.6487, 0.7765], ["B", 0.441, 0.1828, 0.7254], ["B", 0.5778, 0.3719, 0.6422], ["B", 0.6604, 0.1117, 0.5447], ["O", 0.2846, 0.5838, 0.7431], ["B", 0.1883, 0.5103, 0.7726], ["B", 0.0654, 0.1726, 0.8509], ["B", 0.9451, 0.6032, 0.4234], ["O", 0.1775, 0.2746, 0.8625], ["O", 0.1904, 0.8335, 0.5988], ["O", 0.1263, 0.9873, 0.3611], ["O", 0.7079, 0.9738, 0.7587], ["B", 0.9633, 0.9242, 0.5975], ["B", 0.5991, 0.9735, 0.7691], ["B", 0.6366, 0.8953, 0.5505], ["B", 0.996, 0.4342, 0.7258], ["B", 0.9347, 0.0217, 0.3167], ["O", 0.3446, 0.5, 0.3997], ["O", 0.9853, 0.1992, 0.3963], ["O", 0.892, 0.5687, 0.8361], ["O", 0.355, 0.0466, 0.6068], ["B", 0.2415, 0.0376, 0.3809], ["O", 0.3994, 0.9603, 0.8583], ["O", 0.7808, 0.3759, 0.5715], ["B", 0.7637, 0.4995, 0.8337], ["B", 0.4037, 0.4377, 0.5572], ["O", 0.4276, 0.1477, 0.6795], ["H", 0.7057, 0.4319, 0.2979], ["H", 0.9924, 0.7839, 0.2411], ["H", 0.8896, 0.0617, 0.2572], ["H", 0.096, 0.2245, 0.211], ["H", 0.4723, 0.4519, 0.858], ["H", 0.6113, 0.341, 0.8539], ["H", 0.9333, 0.4263, 0.8906], ["H", 0.16, 0.563, 0.8993]]}, "definitions": "The barrier for holes is the channel's valence edge less the insulator's, and that for electrons is the insulator's conduction edge less the channel's. By our own rule, the glass's valence edge passes over one filled level for every 20 anions, which in oxides usually puts it 0.2 to 0.7 eV under the highest, and with nitrogen can put it further. Its conduction edge passes over up to as many empty levels that are spread over fewer than ten atoms.", "run_times": ["r²SCAN and HSE06 on the channel in our DFT code, 2 runs (3 to 12 atoms): 17 to 235 s each on 16 vCPUs (AMD EPYC, Intel Xeon).", "melt, quench and vibrations of the glass with PET-MAD, 6 runs (130 atoms): 1,594 to 1,760 s each on 4 vCPUs (Intel Xeon).", "r²SCAN relaxation of the glass in our DFT code, 6 runs (130 atoms): 505 to 1,236 s each on 16 vCPUs (AMD EPYC, Intel Xeon).", "levels of the glass in our DFT code, once with HSE06 and twice with dielectric-dependent PBE0, 6 runs (130 atoms): 222 to 370 s each on 16 vCPUs (AMD EPYC, Intel Xeon).", "melt and quench of the film with PET-MAD, 16 runs (192 atoms): 2,546 to 3,431 s each on 4 vCPUs (AMD EPYC).", "relaxation of the sheet on the film with PET-MAD and D3, 16 runs (228 atoms): 662 to 949 s each on 4 vCPUs (AMD EPYC).", "r²SCAN+rVV10 relaxation of the stack in our DFT code, 16 runs (228 atoms): 92 to 253 s each on 16 vCPUs (AMD EPYC, Intel Xeon)."]}